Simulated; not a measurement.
{"material": "amorphous Si₆₆Al₃₄ oxynitride with 35% N", "nominal_atomic_percent": {"Al": 13.29, "N": 21.31, "O": 39.58, "Si": 25.81}, "how_its_cells_were_made": "The learned potential PET-MAD-S 1.6 cooled 6 melts of about 100 atoms (starting temperature 4000 to 4300 K) at 88 to 95 K/ps, with its pressure corrected to DFT's, to 45% of their starting temperature, and then to 300 K in a few ps. VASP, in r²SCAN+rVV10 without spin, then relaxed each glass's atoms and volume at 0 K. Springs kept the hot anions from pairing. So fast a quench leaves more disorder than a real glass has, and the composition may really crystallise or unmix.", "cell": "Number 5 of 6. One cell's values scatter about the glass's.", "atoms_in_the_cell": {"Al": 13, "N": 21, "O": 40, "Si": 26}, "structure": {"method": "A learned potential's quench, last relaxed in r²SCAN+rVV10 by our DFT code.", "cubic_cell_side_angstrom": 10.44, "positions_angstrom": {"Al": [[2.45, 2.84, 6.9], [2.45, 4.62, 8.88], [4.93, 2.19, 9.04], [5.65, 6.24, 7.41], [7.37, 4.75, 8.94], [0.34, 9.59, 5.0], [4.88, 5.39, 10.18], [0.67, 7.43, 8.09], [3.0, 2.89, 0.94], [3.01, 9.47, 3.31], [8.49, 6.71, 2.04], [6.01, 3.38, 5.69], [0.76, 0.94, 2.01]], "N": [[3.1, 4.66, 0.31], [5.93, 3.79, 2.28], [9.87, 4.55, 6.38], [2.33, 8.35, 7.9], [9.17, 4.69, 9.2], [6.06, 3.69, 9.78], [4.82, 8.31, 8.22], [4.66, 8.95, 2.6], [0.45, 4.85, 1.25], [2.35, 4.76, 6.36], [3.27, 8.48, 0.14], [7.3, 4.26, 4.74], [1.68, 7.16, 1.84], [4.4, 6.91, 6.04], [9.73, 8.61, 8.34], [1.05, 3.17, 8.43], [1.09, 6.15, 9.57], [9.54, 7.75, 3.15], [1.58, 1.84, 0.59], [0.7, 5.59, 4.0], [9.14, 9.06, 5.58]], "O": [[3.56, 3.19, 8.44], [6.95, 6.27, 2.68], [1.23, 2.4, 5.71], [7.11, 10.21, 2.4], [0.5, 8.98, 0.1], [3.79, 1.78, 6.34], [8.49, 0.35, 7.43], [5.0, 2.57, 4.41], [5.57, 0.09, 4.66], [3.52, 9.76, 6.28], [8.79, 4.76, 2.58], [6.94, 8.4, 4.17], [9.07, 1.84, 5.31], [5.01, 4.57, 6.57], [8.98, 6.69, 0.43], [10.28, 0.74, 9.29], [0.97, 10.24, 6.45], [4.58, 2.09, 0.5], [7.31, 5.25, 7.17], [5.9, 9.0, 0.03], [0.69, 6.86, 6.44], [3.14, 0.59, 4.0], [7.28, 1.8, 0.85], [8.69, 2.75, 7.81], [3.16, 3.1, 2.64], [0.14, 2.95, 3.34], [4.96, 6.66, 0.94], [1.87, 9.87, 2.0], [4.17, 5.01, 4.13], [3.65, 6.12, 8.79], [9.52, 0.79, 1.76], [1.56, 8.44, 4.17], [0.46, 0.58, 3.9], [7.14, 8.82, 7.81], [6.65, 2.06, 6.54], [5.57, 0.56, 8.74], [6.18, 6.08, 9.08], [8.35, 9.88, 10.42], [2.32, 0.74, 8.5], [8.41, 6.58, 5.29]], "Si": [[8.3, 5.11, 5.86], [10.01, 5.58, 10.31], [8.2, 1.71, 6.69], [9.77, 9.68, 9.65], [4.49, 3.67, 3.26], [0.74, 7.21, 3.31], [3.82, 5.35, 5.69], [0.12, 1.99, 4.69], [10.42, 4.48, 2.83], [3.88, 8.27, 6.8], [8.46, 7.99, 4.51], [6.06, 2.84, 0.83], [0.82, 5.4, 5.77], [1.79, 8.62, 0.94], [8.63, 9.21, 7.2], [6.05, 9.54, 3.44], [9.92, 3.77, 7.97], [2.22, 10.04, 7.36], [3.45, 7.76, 9.09], [8.06, 0.43, 1.27], [4.3, 1.09, 4.98], [1.17, 1.66, 9.41], [4.81, 8.25, 1.02], [7.17, 4.74, 3.13], [5.97, 9.42, 8.86], [1.84, 5.74, 0.77]]}}, "density": {"method": "The volume that VASP's r²SCAN+rVV10 gave after the learned potential's quench.", "known_error": "It was 4% from the measured density (root mean square) in 45 oxide glasses and dense films.", "g_per_cm3": 2.94}, "thermal_conductivity": {"method": "Calculated by the harmonic theory of Allen and Feldman, in r²SCAN+rVV10 without spin, by our plane-wave PAW DFT code. That relaxed the cell's atoms again at its volume, to 0.003 eV/Å, and found its force constants by perturbation theory, at 500 eV and Γ. They were interpolated to 4×4×4 wavevectors, with the long-ranged forces of the Born charges. A mode's diffusivity sums its couplings to the others by the heat flux, and we gave that sum's delta function a Gaussian's standard deviation of 1.6 meV, which is four spacings of the lower half of the modes. The modes have Bose–Einstein statistics, and the structure is frozen at every temperature. Anharmonicity, the long free paths of sound waves, any electrons' heat and a film's interfaces are left out.", "known_error": "It usually reads low, and it failed its check on films. For about 55 bulk oxide glasses at room temperature, it gave a median 0.8 of the measured value, and 0.65 to 1.1 for eight in ten. About a quarter of those were measured as diffusivities, which we multiplied by our own heat capacities. For 19 oxide and nitride films the median was 0.8 too, but that range was 0.5 to 1.6, and it predicted the changes between one laboratory's films no better than assuming none. In–Zn and In–Ga–Zn oxides read 0.45 to 0.75, and no oxide of Hf or Zr could be checked. Other temperatures are nearly unchecked, and the cold values can be much lower still, as Si₃N₄'s was at 100 K.", "at_300_k_w_per_m_k": 1.21, "along_x_y_and_z_at_300_k_w_per_m_k": [1.25, 1.19, 1.2], "by_temperature_w_per_m_k": {"100 K": 0.49, "150 K": 0.757, "200 K": 0.956, "250 K": 1.1, "300 K": 1.21, "400 K": 1.36, "500 K": 1.44, "600 K": 1.5}}, "dielectric_response": {"method": "Perturbation theory in r²SCAN+rVV10 by our DFT code, on a shifted 2×2×2 mesh, with the ions' part from the harmonic modes at Γ. One soft mode can dominate that part in a cell.", "known_error": "These weren't themselves checked against measurements. In 356 oxide cells both constants were a median 2% above those of a method in VASP, whose static constant erred by about 25% against measured oxides. That one was 1.6 to 1.8 times too high for five of nine films with much La or Zr, and only 0.4 to 0.6 of the four highest measured constants, those of Nb₂O₅, SrTa₂O₆, LaLuO₃ and a bismuth borate.", "electronic_dielectric_constant": 3.1, "static_dielectric_constant": 8.23, "mean_born_charges_e": {"Al": 2.82, "N": -2.2, "O": -1.87, "Si": 3.24}}, "run_times": ["r²SCAN+rVV10 relaxation, perturbation theory with a field and Allen–Feldman sums in our DFT code (100 atoms): 366 s on 16 vCPUs (AMD EPYC)."]}